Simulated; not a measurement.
{"formula": "HgCd2Te3", "space_group": "Cc", "property": "surface energy and band edges", "of": {"face": "(1 1 0)", "terminations": ["Te, with Hg at 0.27 Å, Te at 1.11 Å and Cd at 1.37 Å beneath it as cut", "Hg, with Te at 0.28 Å and Cd at 1.11 Å beneath it as cut"]}, "method": {"name": "r²SCAN+rVV10 on a slab", "program": "dft"}, "notes": ["The cut breaks 4.8 Hg–Te (2.83 Å) and 3.2 Cd–Te (2.82 Å) bonds per nm², for the two new faces together.", "The slab's two sides differ, so its energy and stress are their means, and any pair of numbers is in the order of the terminations.", "The slab is bare and stoichiometric. A learned potential (PET-OMat) chose its cut.", "The values leave out spin–orbit coupling.", "The remaining notes are on the crystal's structure and ground state.", "The ground state's two gaps alone don't show whether spin–orbit coupling has inverted the bands.", "Without spin–orbit coupling, a narrow gap in r²SCAN+rVV10 of a compound of Sb, Te, Hg or Tl can be too wide as well as too narrow.", "With spin–orbit coupling a gap in r²SCAN+rVV10 is usually too narrow, unless the bands are inverted, so it needn't be nearer the real one than the gap without."], "caution": "Some of these results are doubtful; see the notes after them.", "values": {"mean_surface_energy_J_per_m2": null, "ionisation_energy_eV": null, "electron_affinity_eV": null}, "structure": {"cell": {"a": 7.985, "b": 13.828, "c": 7.989, "beta": 109.52}, "sites": [["Hg", "4a", 0, 0.0832, 0], ["Cd", "4a", -0.0007, 0.4168, 0.0005], ["Cd", "4a", 0.0005, 0.25, 0.5005], ["Te", "4a", 0.3751, 0.2497, 0.6261], ["Te", "4a", 0.3744, 0.4164, 0.1247], ["Te", "4a", 0.3759, 0.0835, 0.126]], "relaxed_in": "r²SCAN+rVV10", "starting_structure": "a calculated one from the Alexandria database", "slab": {"atoms": 36, "thickness_A": 19.8, "surface_cell": {"a": 7.98, "b": 7.99, "gamma": 99.6}}}, "ground_state": {"method": "r²SCAN+rVV10", "program": "dft", "energy_above_hull_meV_per_atom": 4, "magnetic_order": "none"}, "notes_on_the_results": {"notes": ["As cut, the slab has an electric field inside, from a polar cut or from charge that passes between its sides, and it wasn't relaxed. Another termination of this face needn't have one. Such a field tilts a slab's levels, and makes its energy depend on its thickness. So its figures are unreliable, and none is given as a value."], "on_the_method": {"known_error": "None applies, since it gives no value."}}, "run_times": {"this_property": ["The learned potential PET-OMat, first guess at the structure, which DFT may not use (12 atoms): 16 s on 4 vCPUs (Intel Xeon).", "The learned potential PET-OMat, screening and relaxations of candidate slabs, 4 runs (at most 128 atoms): from 45 s (1 face) to 3.0 min (15 faces) on 16 vCPUs, summing to 5.6 min.", "r²SCAN+rVV10 relaxation in a fixed cell (24 atoms, 9 k-points, cell with vacuum, 6 steps): 3.1 min on 4 vCPUs (Intel Xeon 6975P-C).", "r²SCAN+rVV10 single point, 4 runs: from 65 s (12 atoms, 80 k-points) to 2.3 min (24 atoms, 16 k-points, cell with vacuum) on 4 vCPUs (Intel Xeon), summing to 7.0 min.", "r²SCAN+rVV10 relaxation in a fixed cell (36 atoms, 9 k-points, cell with vacuum, 5 steps): 5 s on one H100 GPU.", "r²SCAN+rVV10 relaxation in a fixed cell, 4 runs (cell with vacuum): from 43 s (60 atoms, 3 k-points, 4 steps) to 8.6 min (96 atoms, 3 k-points, 5 steps) on 16 vCPUs, summing to 12 min.", "r²SCAN+rVV10 single point (36 atoms, 16 k-points, cell with vacuum): 4 s on one H100 GPU.", "r²SCAN+rVV10 single point, 15 runs: from 14 s (12 atoms, 96 k-points) to 3.8 min (60 atoms, 8 k-points, cell with vacuum) on 16 vCPUs, summing to 24 min.", "r²SCAN+rVV10 single point with band energies, 3 runs (cell with vacuum): from 61 s (36 atoms, 16 k-points, bands at 20 k-points) to 4.4 min (96 atoms, 8 k-points, bands at 11 k-points) on 16 vCPUs (AMD EPYC), summing to 9.8 min.", "r²SCAN+rVV10 single point with band energies, 2 runs (12 atoms, bands at 1 k-point): 21 s (60 k-points) and 48 s (36 k-points) on 4 vCPUs (Intel Xeon).", "HSE06 single point with band energies (12 atoms, 36 k-points, bands at 1 k-point): 51 s on 32 vCPUs (Intel Xeon).", "HSE06 single point, 3 runs (cell with vacuum): from 75 s (24 atoms, 9 k-points) to 10 min (60 atoms, 3 k-points) on 16 vCPUs, summing to 19 min.", "Together these used 20 vCPU-hours and 10 s of an H100.", "These runs were for 5 cuts of its faces together."]}}